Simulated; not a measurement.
{"material": "amorphous Hf₄₇Si₂₈Zr₂₅ oxide", "family": "optical oxide films and glasses", "design": {"base": "Hf", "second": "Zr", "second_percent": 25, "third": "Si", "third_percent": 28, "fourth": null, "fourth_percent": 0}, "nominal_atomic_percent": {"Hf": 15.67, "O": 66.67, "Si": 9.33, "Zr": 8.33}, "method": "One cell of this glass, which learned potentials quenched from the melt and DFT then relaxed. One cell's values scatter about the glass's. Springs kept the hot anions from pairing. So fast a quench leaves more disorder than a real glass has, and the composition may really crystallise or unmix. VASP then calculated the cells in r²SCAN+rVV10 at one k-point, without spin. A cell counts as relaxed if no force is over 0.15 eV/Å. A learned potential proposes how the ions follow a strain or a field, and directions in which it slides are pinned. That can leave one cell's modulus a fifth too high. The moduli are Voigt's averages, an upper bound. Neighbours are counted within 1.32 times the cation's usual distance to its three nearest anions, and their means are over the cations. The mean bond length averages each kind of bond's median. The formation energy is from the elements' crystals and molecules, whose runs had their own cutoff and k-meshes, with no correction. The electrons' responses are plain r²SCAN's. The spectrum is of independent electrons on a finer mesh, with the empty bands raised by HSE06's shift. Tauc's line is fitted where α is 30,000 to 200,000 per cm, and no gap is given where it ends well below the cells' lowest transitions. The index is at 633 nm, from ε∞ in a finite field, with that spectrum's dispersion.", "check_against_measurements": {"summary": "Against measurements on dense films and bulk glasses of oxides and oxynitrides, this method's mean error, and its root-mean-square error in a change, were: density 1% low and 5% (45 cases); Young's modulus 18% low and 21% (29 cases); index 1% high and 3% (34 cases); dielectric constant κ 3% low and 37% (76 cases); Tauc gap 13% low and 23% (31 cases, and 1 with no value). Over amorphous materials of all sorts, they were 1% high and 2% for 50 bond lengths, and 1% high and 13% for 53 coordination numbers. No formation energy or thermal conductivity was compared.", "properties": {"density": {"bar": "met", "least_change_taken_as_resolved": "12%"}, "Young's modulus": {"bar": "missed, with an error in a change of 21% (23% among films), against a bar of 11% and 64% for predicting no change", "least_change_taken_as_resolved": "26%"}, "refractive index": {"bar": "missed, with an error in a change of 4.1% among films, against a bar of 3.5% and 19% for predicting no change", "least_change_taken_as_resolved": "7%"}, "dielectric constant κ": {"bar": "missed, with an error in a change of 37% (45% among films), against a bar of 15% and 90% for predicting no change", "least_change_taken_as_resolved": "57%"}, "Tauc gap": {"bar": "missed, with an error in a change of 23%, against a bar of 9% and 39% for predicting no change", "least_change_taken_as_resolved": "26%"}, "mean bond length": {"bar": "missed, with an error in a change of 2.7% among films, against a bar of 2% and 22% for predicting no change", "least_change_taken_as_resolved": "4%"}, "mean coordination number": {"bar": "missed, with an error in a change of 13% (15% among films), against a bar of 10% and 69% for predicting no change", "least_change_taken_as_resolved": "17%"}}}, "atoms_in_the_cell": {"Hf": 16, "O": 68, "Si": 10, "Zr": 8}, "density_g_per_cm3": 6.588, "youngs_modulus_gpa": 139.706, "mean_coordination": 5.853, "mean_bond_length_angstrom": 2.026, "formation_energy_ev_per_atom": -3.458, "bulk_modulus_gpa": 119.095, "shear_modulus_gpa": 53.548, "failures": [], "structure_from_the_learned_potential": {"cubic_cell_side_angstrom": 10.8, "positions_angstrom": {"Hf": [[1.7, 3.855, 4.953], [8.566, 2.603, 8.843], [9.255, 4.644, 5.444], [0.974, 3.326, 8.178], [5.084, 9.995, 4.604], [5.699, 4.175, 10.256], [6.644, 5.568, 7.47], [5.903, 7.838, 9.744], [0.944, 10.654, 9.025], [10.69, 2.514, 0.903], [6.037, 0.839, 10.147], [6.594, 2.396, 6.071], [9.405, 0.121, 6.772], [0.462, 7.535, 10.33], [5.491, 8.002, 2.1], [0.025, 5.761, 2.687]], "O": [[6.534, 2.633, 9.257], [0.264, 3.878, 2.24], [1.995, 1.548, 8.884], [2.621, 3.015, 6.689], [6.909, 8.793, 4.984], [8.792, 9.78, 2.311], [2.251, 5.407, 3.167], [8.722, 9.17, 7.211], [2.946, 2.823, 3.737], [4.412, 0.898, 3.18], [6.509, 6.603, 3.534], [5.325, 5.828, 9.119], [6.552, 7.222, 0.674], [1.363, 7.593, 8.626], [1.875, 5.053, 8.207], [1.923, 9.381, 10.362], [2.85, 10.108, 7.78], [7.828, 8.825, 9.94], [9.205, 0.425, 4.781], [9.543, 6.893, 8.922], [4.188, 7.938, 8.37], [6.286, 4.579, 1.248], [5.019, 9.635, 6.504], [4.152, 6.43, 2.052], [3.991, 3.323, 9.008], [9.016, 2.89, 10.772], [0.64, 10.312, 6.79], [9.992, 5.892, 0.285], [7.919, 1.426, 7.073], [7.204, 7.409, 8.161], [0.737, 1.785, 4.276], [4.91, 1.643, 7.02], [0.235, 5.305, 4.658], [3.829, 0.348, 10.614], [6.662, 2.438, 2.659], [10.503, 8.818, 0.924], [10.276, 1.446, 8.154], [2.81, 9.895, 2.028], [9.462, 1.527, 2.492], [4.988, 2.367, 0.454], [8.95, 5.284, 3.34], [0.341, 10.356, 3.182], [2.895, 5.462, 5.676], [9.983, 4.282, 8.777], [7.917, 3.996, 7.124], [5.188, 4.358, 3.822], [2.835, 10.479, 5.055], [7.109, 0.342, 0.905], [10.51, 7.725, 3.259], [7.86, 3.403, 4.691], [2.2, 8.137, 6.096], [1.654, 6.443, 0.904], [0.014, 3.527, 6.3], [6.454, 0.803, 4.795], [4.443, 8.67, 0.394], [10.695, 0.581, 10.693], [8.04, 0.633, 9.458], [6.102, 9.779, 2.776], [8.019, 6.29, 5.799], [3.42, 4.21, 0.963], [1.917, 1.673, 1.449], [5.491, 9.952, 9.041], [10.112, 9.265, 9.256], [7.682, 4.991, 9.544], [4.362, 8.148, 3.963], [5.566, 6.557, 5.916], [5.281, 4.049, 6.84], [1.106, 3.342, 10.303]], "Si": [[4.384, 9.505, 7.924], [10.262, 9.085, 2.511], [3.216, 9.781, 0.489], [8.659, 8.309, 8.59], [2.838, 5.587, 1.626], [6.852, 7.234, 5.051], [4.11, 2.992, 7.399], [10.32, 0.914, 3.722], [2.103, 9.72, 6.299], [9.254, 5.421, 9.708]], "Zr": [[2.392, 0.728, 3.238], [4.146, 6.141, 4.269], [2.896, 2.32, 10.582], [4.641, 2.817, 2.526], [7.434, 0.561, 2.975], [7.144, 4.512, 2.997], [8.964, 10.301, 0.113], [2.662, 6.703, 7.496]]}}, "structure_relaxed_by_dft": {"cubic_cell_side_angstrom": 10.769, "positions_angstrom": {"Hf": [[1.67, 3.84, 4.92], [8.536, 2.61, 8.805], [9.233, 4.651, 5.431], [0.963, 3.301, 8.15], [5.056, 9.98, 4.58], [5.672, 4.165, 10.225], [6.603, 5.55, 7.43], [5.888, 7.805, 9.722], [0.945, 10.61, 8.983], [10.663, 2.498, 0.906], [6.024, 0.841, 10.104], [6.564, 2.396, 6.037], [9.36, 0.114, 6.771], [0.47, 7.522, 10.29], [5.496, 7.965, 2.101], [0.026, 5.746, 2.656]], "O": [[6.51, 2.629, 9.209], [0.289, 3.846, 2.269], [2.001, 1.53, 8.853], [2.591, 3.003, 6.668], [6.901, 8.8, 4.952], [8.766, 9.745, 2.3], [2.239, 5.401, 3.154], [8.695, 9.117, 7.177], [2.94, 2.825, 3.716], [4.404, 0.906, 3.15], [6.51, 6.591, 3.523], [5.295, 5.811, 9.08], [6.55, 7.168, 0.67], [1.357, 7.612, 8.575], [1.864, 5.042, 8.204], [1.918, 9.343, 10.337], [2.842, 10.078, 7.751], [7.803, 8.8, 9.921], [9.168, 0.423, 4.779], [9.521, 6.875, 8.949], [4.169, 7.914, 8.359], [6.192, 4.543, 1.279], [5.004, 9.576, 6.474], [4.15, 6.402, 2.052], [3.974, 3.318, 8.979], [8.982, 2.886, 10.746], [0.631, 10.278, 6.757], [9.964, 5.86, 0.336], [7.894, 1.441, 7.045], [7.192, 7.37, 8.147], [0.738, 1.787, 4.284], [4.88, 1.628, 6.99], [0.237, 5.304, 4.644], [3.829, 0.331, 10.583], [6.653, 2.434, 2.657], [10.481, 8.795, 0.913], [10.254, 1.444, 8.127], [2.806, 9.853, 2.038], [9.445, 1.523, 2.483], [4.981, 2.355, 0.44], [8.935, 5.271, 3.326], [0.343, 10.329, 3.179], [2.876, 5.434, 5.667], [9.949, 4.279, 8.756], [7.897, 4.001, 7.11], [5.183, 4.346, 3.847], [2.836, 10.451, 5.035], [7.099, 0.366, 0.897], [10.488, 7.698, 3.254], [7.83, 3.408, 4.684], [2.204, 8.101, 6.057], [1.662, 6.429, 0.877], [10.767, 3.521, 6.285], [6.425, 0.811, 4.782], [4.44, 8.626, 0.401], [10.666, 0.584, 10.656], [8.019, 0.628, 9.407], [6.079, 9.759, 2.75], [8.001, 6.291, 5.789], [3.405, 4.192, 0.95], [1.906, 1.655, 1.436], [5.488, 9.919, 9.009], [10.077, 9.255, 9.215], [7.648, 4.964, 9.548], [4.363, 8.126, 3.943], [5.548, 6.56, 5.896], [5.248, 4.041, 6.809], [1.093, 3.317, 10.269]], "Si": [[4.378, 9.473, 7.897], [10.238, 9.056, 2.5], [3.213, 9.737, 0.496], [8.633, 8.278, 8.567], [2.833, 5.572, 1.615], [6.844, 7.238, 5.038], [4.081, 2.981, 7.371], [10.288, 0.913, 3.728], [2.094, 9.684, 6.272], [9.22, 5.391, 9.722]], "Zr": [[2.388, 0.734, 3.228], [4.118, 6.126, 4.264], [2.891, 2.299, 10.544], [4.638, 2.835, 2.508], [7.411, 0.554, 2.963], [7.127, 4.503, 2.992], [8.935, 10.279, 0.11], [2.656, 6.675, 7.475]]}}, "run_times": ["melt and quench on the learned potential PET-MAD-S 1.6 (with VASP's single points, to correct its pressure), 6 runs (99 to 102 atoms): 4,574 to 4,900 s each on 4 vCPUs (Intel Xeon).", "r²SCAN+rVV10 relaxation in VASP, 6 runs (99 to 102 atoms): 276 to 525 s each on 16 vCPUs (AMD EPYC, Intel Xeon).", "r²SCAN response to a field in VASP, 4 runs (99 to 102 atoms): 1,013 to 2,277 s each on 16 vCPUs (AMD EPYC, Intel Xeon).", "r²SCAN+rVV10 force constants in VASP, 4 runs (99 to 102 atoms): 526 to 678 s each on 16 vCPUs (AMD EPYC, Intel Xeon).", "r²SCAN+rVV10 elastic constants in VASP, 6 runs (99 to 102 atoms): 675 to 1,260 s each on 16 vCPUs (AMD EPYC, Intel Xeon).", "HSE06 levels in VASP, 4 runs (99 to 102 atoms): 179 to 342 s each on 16 vCPUs (AMD EPYC, Intel Xeon).", "r²SCAN optical spectrum in VASP, 4 runs (99 to 102 atoms): 460 to 800 s each on 16 vCPUs (AMD EPYC, Intel Xeon)."]}